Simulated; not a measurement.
{"formula": "Na2PuBr6", "space_group": "Pnnm", "property": "effective masses", "method": {"name": "r²SCAN+rVV10 without spin–orbit coupling or phonons, as the bare bands' conductivity masses, averaged over each edge's carriers at 300 K", "program": "The DFT code and BoltzTraP2 26.3.1"}, "notes": ["A carrier's mass is the harmonic mean over directions.", "The distance to the next band is the least at one k-point, among the states within 0.1 eV of the edge.", "A density-of-states mass is that of one band with both spins which would hold as many carriers.", "The moments are held in their order, which a real crystal may have lost at 300 K. Another order, even of nearly the same energy, can halve or double a heavy mass.", "Values are capped at 50 mₑ. A heavier mass is only rough, and the interpolation's noise can make it far too light.", "In reality an actinide's 5f bands are much changed by spin–orbit coupling and by correlation, which are left out, so the figures for any edge that is made of them are only a rough guide.", "Coordinates of k are in the reciprocal axes of the conventional cell.", "The remaining notes are on the crystal's structure and ground state.", "A partly filled 5f shell has several states in r²SCAN, and a calculation can end in one that is up to 0.1 eV per atom above the lowest, with another gap and another ranking of the magnetic orders.", "r²SCAN puts the filled 5f levels of plutonium too high and the empty ones too low, so the real gap may be much wider than r²SCAN's, as it was by 1.5 to 2 eV in our tests of three dioxides.", "r²SCAN+rVV10 can choose the wrong magnetic order, or give one to a crystal that really has none."], "caution": "Some of these results are doubtful; see the notes after them.", "values": {"electron_mass_mₑ": 27, "electron_masses_by_direction_mₑ": {"along b": 9.6, "along a": "over 50", "along c": "over 50"}, "electron_density_of_states_mass_mₑ": 13, "effective_density_of_conduction_states_at_300_K_per_cm3": 1.1e+21, "conduction_bottom_at": "zone-boundary point k = (0, 0.5, 0)", "distance_to_the_next_conduction_band_of_its_spin_eV": 0.0, "distance_to_the_conduction_bottom_of_the_other_spin_eV": 1.14, "hole_mass_mₑ": 4.0, "hole_masses_by_direction_mₑ": {"along b": 1.8, "along a": 9.9, "along c": 14}, "hole_density_of_states_mass_mₑ": 3.1, "effective_density_of_valence_states_at_300_K_per_cm3": 1.3e+20, "valence_top_at": "Γ", "distance_to_the_next_valence_band_of_its_spin_eV": 0.0, "distance_to_the_valence_top_of_the_other_spin_eV": 0.28}, "structure": {"cell": {"a": 6.462, "b": 7.314, "c": 12.168}, "sites": [["Na", "4e", 0, 0, 0.1745], ["Pu", "2c", 0, 0.5, 0], ["Br", "4g", 0.2404, 0.1878, 0], ["Br", "8h", 0.2438, 0.6692, 0.1567]], "relaxed_in": "r²SCAN+rVV10", "starting_structure": "a calculated one from the Alexandria database"}, "ground_state": {"method": "r²SCAN+rVV10", "program": "dft", "energy_above_hull_meV_per_atom": 0, "magnetic_order": "ferromagnetic", "kind_of_order_is_decided_in_this_method": false}, "notes_on_the_results": {"notes": ["Electrons, whose edge lies at the zone-boundary point k = (0, 0.5, 0): 9.56 mₑ along b, 410 along a and 450 along c, with a harmonic mean of 27.5. Their density-of-states mass, that of one band with both spins which would hold as many carriers as all their valleys do, is 12.7 mₑ. Two bands of one spin meet at the edge, to within 5 meV. The other spin's edge lies about 1.14 eV higher.", "HSE06 puts the valence top near k = (0.28, 0.47, 0.5), so the holes' masses may differ from these.", "The gap of these bands, 0.93 eV, is well under HSE06's, 2.15, so their edges may be other states than the real ones, or have other shapes.", "The remaining notes are on the crystal's structure and ground state.", "The ground state's moments on plutonium are the spins alone, without the orbital moments that spin–orbit coupling brings. The real moments on plutonium, and their order, may be quite different, or they may vanish.", "The magnetic order is undecided, since the lowest states are too close to rank with confidence."], "on_the_method": {"known_error": "We have no test on magnets or on bands as narrow as its electrons' and holes', whose masses depend strongly on the functional, and whose real carriers often hop as small polarons."}}, "run_times": {"this_property": ["r²SCAN+rVV10 single point with band energies, 6 runs (18 atoms, 72 k-points, spin-polarised): from 98 s (bands at 1 k-point) to 6.5 min (bands at 320 k-points) on 16 vCPUs (Intel Xeon), summing to 21 min.", "BoltzTraP2, band interpolation and Boltzmann transport (18 atoms, 19 bands, 213 irreducible k-points): 6 s on 4 vCPUs (AMD EPYC).", "Together these used 5.7 vCPU-hours."]}}